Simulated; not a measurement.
{"formula": "Sc5MgIn4", "space_group": "Pmmm", "property": "magnetic moments under pressure", "method": {"name": "r²SCAN, from cells of slightly less and more volume with the shape and atoms relaxed, at 0 K", "program": "dft", "known_error": "In our tests of r²SCAN on three strongly magnetic metals, the net moment's fall with pressure was within 12% of the measured one in two of them, but three times too small in YFe₂, and in 29 crystals whose d ln m/d ln V was 1 or more, another meta-GGA found no magnetic order in half, and typically differed by a factor of two in the rest."}, "caution": "The crystal's structure or ground state is in some doubt; see the notes after the results.", "values": {"log_moment_slope_with_log_volume": 0.87, "hydrostatic_bulk_modulus_GPa": 67.1}, "structure": {"cell": {"a": 3.255, "b": 4.313, "c": 15.997}, "sites": [["Sc", "1a", 0, 0, 0], ["Sc", "2q", 0, 0, 0.1977], ["Sc", "2q", 0, 0, 0.3961], ["Mg", "1h", 0.5, 0.5, 0.5], ["In", "2t", 0.5, 0.5, 0.0997], ["In", "2t", 0.5, 0.5, 0.3003]], "relaxed_in": "r²SCAN", "starting_structure": "a calculated one from the Alexandria database"}, "ground_state": {"method": "r²SCAN", "program": "dft", "energy_above_hull_meV_per_atom": 26, "magnetic_order": "antiferromagnetic", "kind_of_order_is_decided_in_this_method": false}, "notes_on_the_results": {"notes": ["With 2% less and more volume (steps of 0.02 in ln V), and the shape and atoms relaxed, in the same magnetic order, the pressure changes by +1.40 and −1.29 GPa, which is a bulk modulus of 67.1 GPa. Each 1% of volume changes a by 0.37%, b by 0.29% and c by 0.34%.", "The integral of the spin density's size, which is 0.25 μB per atom, changes by −1.71% when squeezed and by +1.75% when stretched, so d ln m/d ln V is 0.87.", "The remaining notes are on the crystal's structure and ground state.", "The crystal's relaxation began in space group P4/mmm with 10 atoms in the primitive cell, and didn't keep that symmetry.", "The magnetic order is undecided, since the lowest states are too close to rank with confidence. DFT often gives a metal weak moments that the real one lacks, so this one's may not be real."]}, "run_times": {"this_property": ["r²SCAN relaxation in a fixed cell, 8 runs (20 atoms, 192 k-points, spin-polarised): from 38 s (2 steps) to 67 s (3 steps) on 16 vCPUs, summing to 7.2 min."]}}